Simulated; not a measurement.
{"material": "amorphous Al₀.₈Ta₀.₂O₁.₇ on Ge", "family": "amorphous insulators on silicon, germanium and other cubic channels", "design": {"channel": "Ge", "host": "Al", "guest": "Ta", "share": 0.2, "nitrogen": 0}, "what": "one periodic stack of amorphous Al₀.₈Ta₀.₂O₁.₇ and Ge(001), with two interfaces", "formula": "Al40Ta10Ge88O101", "method": "A stack is periodic, with two abrupt interfaces on Ge(001), and has no native oxide, interlayer, hydrogen or fixed charge. The insulator has just enough extra anions to take the electrons of the faces' cut bonds. The insulator was melted and quenched between the faces by the learned potential PET-MAD, with every mass set to 25 u, under restraints that keep the channel whole, its back bonds free of anions, the anions apart and the film unpolarised. Then r²SCAN relaxed it for up to about eight steps at one k-point, with the channel's inner planes held, and lined up the two sides by the potentials at their atoms. The insulator's edges are medians over 6 cells of the glass alone, which PET-MAD quenched and r²SCAN relaxed. They are from PBE0 with 1/ε∞ of exact exchange, in one snapshot of PET-MAD's zero-point and 300 K vibrations. The channel's edges are HSE06's at r²SCAN's lattice, with the valence edge raised as spin–orbit coupling raises r²SCAN's. The code is our DFT code, but for the channel's lattice and spin–orbit shift and the glass's ε∞, which are VASP's.", "check_against_measurements": {"summary": "This method failed its check, against internal photoemission from one group on 12 channels and photoemission from seven groups on silicon. Between channels, a change in the insulator's conduction edge over the channel's valence edge was 0.68 eV off (root mean square), where 0.5 was allowed and predicting no change gives 0.70. A change of insulator was 0.69 eV off for electrons, against 0.64, and 0.87 for holes, against 0.92. Without silica, both were about twice as far off as predicting no change. Against internal photoemission, the conduction edges of insulators other than silica lay 0.5 eV too low on silicon, on average, and 0.5 eV too high on germanium. Barriers for holes were 0.7 eV too high on average, and Al₂O₃'s and HfO₂'s on silicon 0.9 to 2.3 eV too high. Nine of the alloy channels weren't compared, SiGe among them. The channel's gap, which the barrier for electrons subtracts, is unchecked, as are the density, the permittivity and the bonds.", "properties": {}}, "caveats": ["The potential feels no long-range field, and it sets where the ions near the interface end up, and so the interface's dipole. Melting eight pairs again in r²SCAN moved their mean barriers by up to 0.7 eV, and the standard errors leave that out.", "A stack has a gap if r²SCAN gives it over 0.3 eV at its one k-point. The others are averaged in, and the mean is unsound if they are the majority.", "By our own rule, a cell is partly crystallised if its cations' strongest Bragg peak is over half a perfect crystal's. Glassy ones have 0.15 to 0.4 of it, and some lie between.", "The hybrid's gaps of these glasses can miss those of real films by about 2 eV either way. Silica's is 9.9 eV against a measured 8.9 (Afanas'ev and Stesmans, 2000)."], "against_photoemission": "This very pair wasn't compared. In the check's Al₂O₃ on Ge, the insulator's conduction edge over the channel's valence edge is 0.58 eV above one group's measured value, and the barrier for holes is 0.48 eV above what follows from that group's gap of the insulator. This design may miss by another amount.", "this_stack": {"electron_barrier_ev": 2.855, "hole_barrier_ev": 3.622, "r2scan_gap_at_one_k_point_ev": 0.816}, "mean_of_all_stacks": {"electron_barrier_ev": 2.494, "hole_barrier_ev": 3.984, "percent_with_a_gap": 100.0}, "partly_crystallised": false, "strongest_bragg_peak_of_the_cations": 0.169, "mean_atom_of_the_channel_faces": {"bonds_to_insulator_anions": 2.125, "bonds_to_insulator_cations": 0.125, "bonds_along_the_face": 0.0, "share_with_under_four_bonds": 0.0}, "largest_force_left_ev_angstrom": 0.385, "quench_ps": 14.4, "structure_from_learned_potential": {"lattice_angstrom": [[11.361, 0.0, 0.0], [0.0, 11.361, 0.0], [0.0, 0.0, 30.906]], "sites_fractional": [["Ge", 0.0342, 0.0436, 0.4622], ["Ge", 0.2402, 0.2628, 0.4731], ["Ge", 0.9894, 0.4923, 0.4561], ["Ge", 0.2808, 0.7672, 0.4579], ["Ge", 0.488, 0.973, 0.463], ["Ge", 0.7786, 0.2712, 0.462], ["Ge", 0.5283, 0.5402, 0.4517], ["Ge", 0.7314, 0.749, 0.4598], ["Ge", 0.1382, 0.3802, 0.4153], ["Ge", 0.3786, 0.1371, 0.4246], ["Ge", 0.1359, 0.8888, 0.4179], ["Ge", 0.384, 0.6399, 0.4075], ["Ge", 0.6367, 0.3821, 0.4155], ["Ge", 0.8875, 0.1353, 0.4144], ["Ge", 0.6266, 0.8821, 0.4115], ["Ge", 0.8759, 0.6392, 0.4153], ["Ge", 0.0084, 0.2579, 0.3679], ["Ge", 0.2589, 0.0108, 0.3709], ["Ge", 0.009, 0.7601, 0.3707], ["Ge", 0.2555, 0.5062, 0.3679], ["Ge", 0.5042, 0.2524, 0.3724], ["Ge", 0.7571, 0.0086, 0.3693], ["Ge", 0.5084, 0.7597, 0.364], ["Ge", 0.7565, 0.5064, 0.3682], ["Ge", 0.125, 0.125, 0.3216], ["Ge", 0.375, 0.375, 0.3216], ["Ge", 0.125, 0.625, 0.3216], ["Ge", 0.375, 0.875, 0.3216], ["Ge", 0.625, 0.125, 0.3216], ["Ge", 0.875, 0.375, 0.3216], ["Ge", 0.625, 0.625, 0.3216], ["Ge", 0.875, 0.875, 0.3216], ["Ge", 0.0, 0.0, 0.2757], ["Ge", 0.25, 0.25, 0.2757], ["Ge", 0.0, 0.5, 0.2757], ["Ge", 0.25, 0.75, 0.2757], ["Ge", 0.5, 0.0, 0.2757], ["Ge", 0.75, 0.25, 0.2757], ["Ge", 0.5, 0.5, 0.2757], ["Ge", 0.75, 0.75, 0.2757], ["Ge", 0.125, 0.375, 0.2297], ["Ge", 0.375, 0.125, 0.2297], ["Ge", 0.125, 0.875, 0.2297], ["Ge", 0.375, 0.625, 0.2297], ["Ge", 0.625, 0.375, 0.2297], ["Ge", 0.875, 0.125, 0.2297], ["Ge", 0.625, 0.875, 0.2297], ["Ge", 0.875, 0.625, 0.2297], ["Ge", 0.0, 0.25, 0.1838], ["Ge", 0.25, 0.0, 0.1838], ["Ge", 0.0, 0.75, 0.1838], ["Ge", 0.25, 0.5, 0.1838], ["Ge", 0.5, 0.25, 0.1838], ["Ge", 0.75, 0.0, 0.1838], ["Ge", 0.5, 0.75, 0.1838], ["Ge", 0.75, 0.5, 0.1838], ["Ge", 0.125, 0.125, 0.1378], ["Ge", 0.375, 0.375, 0.1378], ["Ge", 0.125, 0.625, 0.1378], ["Ge", 0.375, 0.875, 0.1378], ["Ge", 0.625, 0.125, 0.1378], ["Ge", 0.875, 0.375, 0.1378], ["Ge", 0.625, 0.625, 0.1378], ["Ge", 0.875, 0.875, 0.1378], ["Ge", 0.0013, 0.9981, 0.0941], ["Ge", 0.2385, 0.2588, 0.0923], ["Ge", 0.9949, 0.5025, 0.0875], ["Ge", 0.2536, 0.7405, 0.0908], ["Ge", 0.5001, 0.0027, 0.0936], ["Ge", 0.7529, 0.2463, 0.0902], ["Ge", 0.5057, 0.4942, 0.0905], ["Ge", 0.7516, 0.7488, 0.0919], ["Ge", 0.1031, 0.3586, 0.0405], ["Ge", 0.3705, 0.1309, 0.0528], ["Ge", 0.1208, 0.8711, 0.0505], ["Ge", 0.3772, 0.6102, 0.0431], ["Ge", 0.6302, 0.3699, 0.0428], ["Ge", 0.8821, 0.117, 0.0464], ["Ge", 0.6152, 0.8666, 0.0497], ["Ge", 0.8639, 0.6319, 0.0396], ["Ge", 0.9886, 0.2069, 0.9832], ["Ge", 0.273, 0.979, 0.0128], ["Ge", 0.0019, 0.7649, 0.997], ["Ge", 0.2596, 0.4655, 0.9992], ["Ge", 0.4725, 0.2585, 0.0029], ["Ge", 0.7565, 0.9735, 0.0064], ["Ge", 0.4829, 0.7607, 0.0011], ["Ge", 0.7147, 0.5195, 0.9934], ["O", 0.1159, 0.0086, 0.7977], ["O", 0.3103, 0.2036, 0.9017], ["O", 0.3588, 0.3469, 0.9753], ["O", 0.3867, 0.6127, 0.831], ["O", 0.409, 0.8782, 0.8047], ["Al", 0.2624, 0.9398, 0.786], ["Al", 0.1688, 0.1151, 0.8373], ["O", 0.0587, 0.3553, 0.5706], ["O", 0.4295, 0.6726, 0.7447], ["Al", 0.7406, 0.5651, 0.6969], ["O", 0.125, 0.1607, 0.4826], ["O", 0.0715, 0.8218, 0.9416], ["O", 0.7492, 0.9694, 0.738], ["Ta", 0.6417, 0.1583, 0.9159], ["O", 0.5467, 0.7553, 0.8605], ["O", 0.7179, 0.1087, 0.6526], ["Al", 0.4581, 0.4735, 0.8407], ["O", 0.9767, 0.9678, 0.6001], ["Al", 0.1808, 0.403, 0.8124], ["O", 0.7936, 0.4844, 0.7477], ["O", 0.2663, 0.341, 0.522], ["O", 0.4336, 0.4201, 0.8945], ["O", 0.8587, 0.8681, 0.9782], ["O", 0.7629, 0.8232, 0.507], ["O", 0.1118, 0.6462, 0.9852], ["O", 0.7904, 0.498, 0.9446], ["O", 0.0951, 0.2664, 0.9477], ["Al", 0.4577, 0.5791, 0.6998], ["Al", 0.1228, 0.649, 0.5338], ["Al", 0.9718, 0.0076, 0.7716], ["Ta", 0.4704, 0.7217, 0.8013], ["O", 0.5559, 0.1515, 0.5855], ["Al", 0.0374, 0.3359, 0.6287], ["O", 0.0345, 0.1805, 0.8612], ["O", 0.6048, 0.5294, 0.8688], ["Al", 0.2128, 0.6721, 0.6267], ["Al", 0.8944, 0.7691, 0.7416], ["O", 0.9088, 0.8617, 0.7886], ["O", 0.2326, 0.666, 0.4956], ["O", 0.1761, 0.5748, 0.5823], ["O", 0.3395, 0.4027, 0.8096], ["O", 0.7276, 0.0252, 0.9476], ["O", 0.129, 0.8092, 0.6287], ["O", 0.7969, 0.1939, 0.8889], ["O", 0.6349, 0.6335, 0.4755], ["Al", 0.2504, 0.1791, 0.7544], ["O", 0.1975, 0.9719, 0.5616], ["O", 0.3683, 0.4221, 0.5869], ["O", 0.2399, 0.5058, 0.9419], ["Ta", 0.2547, 0.9327, 0.6152], ["O", 0.2102, 0.7961, 0.7674], ["O", 0.5986, 0.532, 0.7165], ["O", 0.0286, 0.5327, 0.5114], ["Ta", 0.9618, 0.8379, 0.646], ["O", 0.5451, 0.4252, 0.7918], ["O", 0.6121, 0.4035, 0.5636], ["O", 0.3286, 0.7676, 0.6106], ["Ta", 0.4644, 0.3839, 0.5406], ["O", 0.0086, 0.0595, 0.7218], ["Al", 0.0481, 0.923, 0.5505], ["O", 0.3695, 0.8674, 0.9971], ["O", 0.4497, 0.4999, 0.4982], ["O", 0.1756, 0.0075, 0.883], ["Al", 0.3027, 0.3533, 0.9126], ["Al", 0.4612, 0.092, 0.7413], ["O", 0.1817, 0.3838, 0.8729], ["O", 0.8945, 0.3755, 0.4852], ["Al", 0.0634, 0.3027, 0.8941], ["O", 0.8577, 0.0936, 0.8009], ["Al", 0.8866, 0.5505, 0.6215], ["Al", 0.109, 0.9728, 0.9314], ["O", 0.8342, 0.9384, 0.6576], ["O", 0.8521, 0.2681, 0.9695], ["Ta", 0.5501, 0.1851, 0.644], ["Al", 0.2135, 0.4104, 0.5773], ["Al", 0.6928, 0.9788, 0.6868], ["O", 0.6339, 0.6558, 0.7962], ["O", 0.0485, 0.7745, 0.5429], ["O", 0.9861, 0.054, 0.9504], ["O", 0.4263, 0.9539, 0.8911], ["O", 0.7556, 0.0175, 0.57], ["Al", 0.7215, 0.3898, 0.605], ["Al", 0.8247, 0.866, 0.8406], ["Ta", 0.5027, 0.8044, 0.6265], ["Al", 0.0897, 0.1263, 0.6828], ["O", 0.1909, 0.5326, 0.7687], ["O", 0.1758, 0.2434, 0.798], ["Al", 0.6517, 0.5173, 0.7698], ["Ta", 0.8438, 0.0964, 0.6127], ["O", 0.9804, 0.4627, 0.6503], ["Al", 0.6, 0.1495, 0.5315], ["Al", 0.6862, 0.6569, 0.8536], ["O", 0.9372, 0.3933, 0.8932], ["Al", 0.2925, 0.3275, 0.6753], ["O", 0.5763, 0.0008, 0.5117], ["O", 0.5512, 0.0781, 0.6967], ["O", 0.5352, 0.7676, 0.9488], ["O", 0.3049, 0.7388, 0.91], ["O", 0.5287, 0.1629, 0.9618], ["Al", 0.9583, 0.5198, 0.8616], ["Ta", 0.1683, 0.6616, 0.9269], ["Al", 0.9111, 0.5205, 0.7823], ["O", 0.6926, 0.9383, 0.8313], ["Ta", 0.1502, 0.6648, 0.7393], ["O", 0.483, 0.6524, 0.6517], ["Al", 0.5701, 0.4647, 0.9184], ["O", 0.8317, 0.5556, 0.8306], ["O", 0.0106, 0.8043, 0.7042], ["O", 0.7883, 0.7037, 0.7106], ["O", 0.3891, 0.8629, 0.4821], ["Al", 0.8948, 0.118, 0.8553], ["O", 0.8996, 0.9685, 0.8768], ["O", 0.8426, 0.4765, 0.5736], ["O", 0.1851, 0.0312, 0.6548], ["O", 0.9082, 0.7023, 0.6218], ["O", 0.0616, 0.6175, 0.8847], ["O", 0.9742, 0.998, 0.5102], ["O", 0.5933, 0.8123, 0.5769], ["O", 0.0228, 0.4496, 0.8137], ["O", 0.7492, 0.5159, 0.6441], ["Al", 0.6783, 0.9033, 0.543], ["Al", 0.4174, 0.3817, 0.7613], ["Al", 0.4531, 0.8021, 0.903], ["O", 0.6029, 0.8638, 0.6673], ["O", 0.8138, 0.2523, 0.5956], ["O", 0.397, 0.2312, 0.6555], ["O", 0.5706, 0.5331, 0.9694], ["O", 0.6526, 0.3291, 0.9207], ["O", 0.6255, 0.3258, 0.646], ["Al", 0.3134, 0.0546, 0.9064], ["O", 0.9842, 0.6419, 0.7583], ["O", 0.1888, 0.2364, 0.706], ["Al", 0.8138, 0.3536, 0.9247], ["O", 0.418, 0.9601, 0.6235], ["O", 0.3753, 0.4404, 0.7084], ["Al", 0.9464, 0.4169, 0.5397], ["O", 0.1931, 0.3597, 0.6335], ["O", 0.2095, 0.6371, 0.6825], ["Al", 0.8671, 0.9624, 0.9318], ["O", 0.5513, 0.0655, 0.7863], ["O", 0.7289, 0.2021, 0.5077], ["O", 0.3993, 0.2344, 0.7489], ["O", 0.3205, 0.0666, 0.825], ["Al", 0.7066, 0.0261, 0.7865], ["O", 0.9944, 0.1897, 0.6432], ["O", 0.2376, 0.0222, 0.9588], ["O", 0.7974, 0.7472, 0.8727], ["O", 0.486, 0.2394, 0.5107], ["O", 0.3125, 0.0337, 0.7427], ["Al", 0.4714, 0.015, 0.8358], ["O", 0.5565, 0.1242, 0.869]]}, "structure_after_r2scan": {"lattice_angstrom": [[11.361, 0.0, 0.0], [0.0, 11.361, 0.0], [0.0, 0.0, 30.906]], "sites_fractional": [["Ge", 0.0319, 0.0364, 0.4603], ["Ge", 0.2368, 0.2533, 0.4702], ["Ge", 0.9859, 0.4827, 0.4543], ["Ge", 0.279, 0.7615, 0.4561], ["Ge", 0.4862, 0.9641, 0.4615], ["Ge", 0.7744, 0.2622, 0.4604], ["Ge", 0.5276, 0.5335, 0.4512], ["Ge", 0.7306, 0.7399, 0.4577], ["Ge", 0.1364, 0.3756, 0.4143], ["Ge", 0.3793, 0.1311, 0.4246], ["Ge", 0.135, 0.8843, 0.417], ["Ge", 0.3832, 0.6335, 0.4074], ["Ge", 0.6344, 0.3769, 0.4151], ["Ge", 0.8843, 0.1286, 0.4137], ["Ge", 0.6256, 0.8752, 0.4106], ["Ge", 0.8752, 0.632, 0.4145], ["Ge", 0.0054, 0.2543, 0.3672], ["Ge", 0.2583, 0.0083, 0.3702], ["Ge", 0.0072, 0.7567, 0.3698], ["Ge", 0.2532, 0.5034, 0.3668], ["Ge", 0.5019, 0.2489, 0.3714], ["Ge", 0.7538, 0.0044, 0.368], ["Ge", 0.5053, 0.7555, 0.3634], ["Ge", 0.7538, 0.5026, 0.3675], ["Ge", 0.125, 0.125, 0.3216], ["Ge", 0.375, 0.375, 0.3216], ["Ge", 0.125, 0.625, 0.3216], ["Ge", 0.375, 0.875, 0.3216], ["Ge", 0.625, 0.125, 0.3216], ["Ge", 0.875, 0.375, 0.3216], ["Ge", 0.625, 0.625, 0.3216], ["Ge", 0.875, 0.875, 0.3216], ["Ge", 0.0, 0.0, 0.2757], ["Ge", 0.25, 0.25, 0.2757], ["Ge", 0.0, 0.5, 0.2757], ["Ge", 0.25, 0.75, 0.2757], ["Ge", 0.5, 0.0, 0.2757], ["Ge", 0.75, 0.25, 0.2757], ["Ge", 0.5, 0.5, 0.2757], ["Ge", 0.75, 0.75, 0.2757], ["Ge", 0.125, 0.375, 0.2297], ["Ge", 0.375, 0.125, 0.2297], ["Ge", 0.125, 0.875, 0.2297], ["Ge", 0.375, 0.625, 0.2297], ["Ge", 0.625, 0.375, 0.2297], ["Ge", 0.875, 0.125, 0.2297], ["Ge", 0.625, 0.875, 0.2297], ["Ge", 0.875, 0.625, 0.2297], ["Ge", 0.0, 0.25, 0.1838], ["Ge", 0.25, 0.0, 0.1838], ["Ge", 0.0, 0.75, 0.1838], ["Ge", 0.25, 0.5, 0.1838], ["Ge", 0.5, 0.25, 0.1838], ["Ge", 0.75, 0.0, 0.1838], ["Ge", 0.5, 0.75, 0.1838], ["Ge", 0.75, 0.5, 0.1838], ["Ge", 0.125, 0.125, 0.1378], ["Ge", 0.375, 0.375, 0.1378], ["Ge", 0.125, 0.625, 0.1378], ["Ge", 0.375, 0.875, 0.1378], ["Ge", 0.625, 0.125, 0.1378], ["Ge", 0.875, 0.375, 0.1378], ["Ge", 0.625, 0.625, 0.1378], ["Ge", 0.875, 0.875, 0.1378], ["Ge", 0.9983, 0.0003, 0.0925], ["Ge", 0.2354, 0.2614, 0.0918], ["Ge", 0.9952, 0.5022, 0.087], ["Ge", 0.2495, 0.7427, 0.0904], ["Ge", 0.497, 0.004, 0.0927], ["Ge", 0.7511, 0.247, 0.0902], ["Ge", 0.4985, 0.4999, 0.091], ["Ge", 0.7479, 0.7528, 0.0928], ["Ge", 0.0938, 0.3539, 0.0382], ["Ge", 0.3626, 0.1297, 0.0511], ["Ge", 0.1124, 0.8667, 0.0482], ["Ge", 0.3674, 0.6128, 0.0411], ["Ge", 0.6206, 0.3701, 0.0458], ["Ge", 0.8731, 0.1142, 0.0429], ["Ge", 0.6077, 0.8624, 0.0483], ["Ge", 0.8581, 0.6348, 0.0413], ["Ge", 0.9601, 0.1978, 0.9748], ["Ge", 0.2628, 0.9759, 0.0116], ["Ge", 0.9891, 0.7621, 0.994], ["Ge", 0.2504, 0.4642, 0.999], ["Ge", 0.4673, 0.2635, 0.0044], ["Ge", 0.7493, 0.963, 0.0045], ["Ge", 0.4723, 0.7618, 0.9987], ["Ge", 0.7114, 0.5159, 0.9983], ["O", 0.1097, 0.9903, 0.7963], ["O", 0.3088, 0.2067, 0.9107], ["O", 0.3591, 0.3569, 0.9775], ["O", 0.3747, 0.603, 0.8278], ["O", 0.3729, 0.8659, 0.8062], ["Al", 0.244, 0.9168, 0.778], ["Al", 0.1577, 0.1102, 0.8328], ["O", 0.0584, 0.337, 0.5687], ["O", 0.413, 0.6627, 0.7401], ["Al", 0.7307, 0.526, 0.6951], ["O", 0.1209, 0.1541, 0.4807], ["O", 0.0617, 0.8129, 0.9387], ["O", 0.7479, 0.9198, 0.7374], ["Ta", 0.6402, 0.1622, 0.9147], ["O", 0.5209, 0.7704, 0.8574], ["O", 0.7205, 0.084, 0.6526], ["Al", 0.4535, 0.4681, 0.8379], ["O", 0.9793, 0.9499, 0.5979], ["Al", 0.1769, 0.3937, 0.8084], ["O", 0.7932, 0.4358, 0.7371], ["O", 0.2657, 0.3298, 0.5198], ["O", 0.4274, 0.4205, 0.8922], ["O", 0.8489, 0.8673, 0.9718], ["O", 0.7655, 0.8135, 0.5047], ["O", 0.0861, 0.6342, 0.9802], ["O", 0.814, 0.4952, 0.9568], ["O", 0.0509, 0.2767, 0.9393], ["Al", 0.4587, 0.5595, 0.6994], ["Al", 0.1213, 0.6343, 0.5311], ["Al", 0.9701, 0.9736, 0.7668], ["Ta", 0.4478, 0.7141, 0.7964], ["O", 0.5573, 0.1285, 0.5849], ["Al", 0.0372, 0.316, 0.6269], ["O", 0.0168, 0.1766, 0.8537], ["O", 0.5956, 0.5507, 0.8687], ["Al", 0.2138, 0.651, 0.6228], ["Al", 0.8887, 0.7341, 0.7364], ["O", 0.9271, 0.8217, 0.7844], ["O", 0.2286, 0.6568, 0.4924], ["O", 0.1759, 0.5566, 0.5787], ["O", 0.34, 0.3898, 0.806], ["O", 0.703, 0.0164, 0.9494], ["O", 0.131, 0.7881, 0.6266], ["O", 0.7876, 0.1178, 0.8857], ["O", 0.6318, 0.6284, 0.4749], ["Al", 0.267, 0.1653, 0.7578], ["O", 0.201, 0.9538, 0.5602], ["O", 0.367, 0.405, 0.586], ["O", 0.2253, 0.4958, 0.9402], ["Ta", 0.2573, 0.9118, 0.6135], ["O", 0.1937, 0.7775, 0.7589], ["O", 0.5936, 0.5124, 0.7214], ["O", 0.0267, 0.5187, 0.5098], ["Ta", 0.9621, 0.8144, 0.6408], ["O", 0.5518, 0.4156, 0.795], ["O", 0.6088, 0.378, 0.5625], ["O", 0.3311, 0.7458, 0.6088], ["Ta", 0.4604, 0.3685, 0.5387], ["O", 0.0104, 0.0313, 0.7186], ["Al", 0.0513, 0.9091, 0.548], ["O", 0.3709, 0.88, 0.9921], ["O", 0.451, 0.4892, 0.498], ["O", 0.1629, 0.0175, 0.8815], ["Al", 0.2925, 0.3569, 0.9107], ["Al", 0.4694, 0.065, 0.7434], ["O", 0.175, 0.3726, 0.8689], ["O", 0.8933, 0.3642, 0.4827], ["Al", 0.037, 0.3116, 0.8836], ["O", 0.8507, 0.043, 0.7985], ["Al", 0.8789, 0.5281, 0.6193], ["Al", 0.0899, 0.9639, 0.9269], ["O", 0.8381, 0.9159, 0.6562], ["O", 0.8164, 0.243, 0.9574], ["Ta", 0.5512, 0.1575, 0.6437], ["Al", 0.2129, 0.392, 0.5754], ["Al", 0.6962, 0.9524, 0.6861], ["O", 0.6109, 0.6546, 0.7939], ["O", 0.0484, 0.7601, 0.542], ["O", 0.9692, 0.0514, 0.9448], ["O", 0.3973, 0.9533, 0.8912], ["O", 0.7575, 0.9972, 0.5695], ["Al", 0.7191, 0.3636, 0.6031], ["Al", 0.8618, 0.8158, 0.838], ["Ta", 0.5062, 0.7812, 0.6238], ["Al", 0.0973, 0.1059, 0.6826], ["O", 0.1879, 0.5132, 0.7648], ["O", 0.1676, 0.2354, 0.7935], ["Al", 0.6701, 0.5058, 0.7751], ["Ta", 0.846, 0.0741, 0.612], ["O", 0.9765, 0.4427, 0.6475], ["Al", 0.5974, 0.1372, 0.5304], ["Al", 0.6575, 0.6895, 0.8495], ["O", 0.9059, 0.4007, 0.8844], ["Al", 0.295, 0.3063, 0.674], ["O", 0.5771, 0.9885, 0.5101], ["O", 0.5584, 0.0519, 0.6988], ["O", 0.5141, 0.7568, 0.9448], ["O", 0.2826, 0.73, 0.9068], ["O", 0.5365, 0.185, 0.962], ["Al", 0.9123, 0.5366, 0.8536], ["Ta", 0.1468, 0.6491, 0.9225], ["Al", 0.911, 0.4744, 0.771], ["O", 0.7153, 0.8567, 0.8293], ["Ta", 0.143, 0.6392, 0.7327], ["O", 0.488, 0.63, 0.6508], ["Al", 0.5646, 0.4686, 0.9146], ["O", 0.8034, 0.5152, 0.8103], ["O", 0.0034, 0.773, 0.699], ["O", 0.7775, 0.6653, 0.7103], ["O", 0.3862, 0.8567, 0.4812], ["Al", 0.8979, 0.0808, 0.8501], ["O", 0.9121, 0.9302, 0.8751], ["O", 0.8396, 0.4527, 0.5712], ["O", 0.1899, 0.0089, 0.6539], ["O", 0.9015, 0.6801, 0.6178], ["O", 0.044, 0.6074, 0.8788], ["O", 0.9771, 0.9867, 0.5087], ["O", 0.5933, 0.7933, 0.5734], ["O", 0.0148, 0.4355, 0.8112], ["O", 0.7411, 0.4901, 0.6409], ["Al", 0.677, 0.8889, 0.5406], ["Al", 0.4325, 0.364, 0.7608], ["Al", 0.4252, 0.8004, 0.9016], ["O", 0.607, 0.8417, 0.6639], ["O", 0.8148, 0.2296, 0.5955], ["O", 0.3994, 0.2073, 0.6554], ["O", 0.5795, 0.5253, 0.9667], ["O", 0.6595, 0.3367, 0.9083], ["O", 0.6255, 0.2979, 0.6453], ["Al", 0.2944, 0.06, 0.9102], ["O", 0.9796, 0.6044, 0.7499], ["O", 0.2, 0.2126, 0.707], ["Al", 0.8079, 0.3706, 0.9263], ["O", 0.4216, 0.9369, 0.6228], ["O", 0.3793, 0.4173, 0.7077], ["Al", 0.9471, 0.4003, 0.5373], ["O", 0.1934, 0.3388, 0.6323], ["O", 0.2053, 0.6075, 0.6773], ["Al", 0.8423, 0.9741, 0.9253], ["O", 0.552, 0.0151, 0.7904], ["O", 0.7259, 0.192, 0.5064], ["O", 0.4192, 0.2124, 0.7518], ["O", 0.3139, 0.0841, 0.8211], ["Al", 0.705, 0.9628, 0.7883], ["O", 1.0, 0.17, 0.6433], ["O", 0.2126, 0.0157, 0.9585], ["O", 0.8212, 0.681, 0.8629], ["O", 0.4809, 0.2228, 0.5096], ["O", 0.3166, 0.0161, 0.7418], ["Al", 0.4457, 0.0099, 0.8378], ["O", 0.5466, 0.1107, 0.8714]]}, "definitions": "The barrier for holes is the channel's valence edge less the insulator's, and that for electrons is the insulator's conduction edge less the channel's. By our own rule, the glass's valence edge passes over one filled level for every 20 anions, which in oxides usually puts it 0.2 to 0.7 eV under the highest, and with nitrogen can put it further. Its conduction edge passes over up to as many empty levels that are spread over fewer than ten atoms.", "run_times": ["r²SCAN and HSE06 on the channel's crystal in our DFT code (8 atoms): 44 s on 16 vCPUs (Intel Xeon).", "melt, quench and vibrations of the glass with PET-MAD, 6 runs (119 atoms): 1,177 to 2,408 s each on 4 vCPUs (AMD EPYC, Intel Xeon).", "r²SCAN relaxation of the glass in our DFT code, 6 runs (119 atoms): 113 to 443 s each on 16 vCPUs (AMD EPYC, Intel Xeon).", "levels of the glass in our DFT code, once with HSE06 and twice with dielectric-dependent PBE0, 6 runs (119 atoms): 193 to 352 s each on 16 vCPUs (AMD EPYC, Intel Xeon).", "melt and quench of the insulator on the channel with PET-MAD, 10 runs (239 atoms): 634 to 2,091 s each on 16 vCPUs (AMD EPYC, Intel Xeon).", "r²SCAN relaxation of the stack in our DFT code, 10 runs (239 atoms): 152 to 1,148 s each on 16 vCPUs (AMD EPYC, Intel Xeon)."]}